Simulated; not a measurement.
{"formula": "PbMgTeO6", "space_group": "P-31c", "property": "relaxed structure and formation energy", "method": {"name": "r²SCAN", "program": "dft", "known_error": "On oxides and halides in our tests, it missed measured formation enthalpies by 0.07 eV per atom and volumes by 1% on average. Its competing phases and elements may have used any of our builds. Put on one zero, their energies agreed within 0.13 meV per atom in nine of ten, but about one magnetic run in fifty ended in another state."}, "notes": ["A learned potential took the relaxation's first steps, and DFT finished it. No distortion of lower symmetry was looked for, except any that an order of spins or orbitals brings, so the crystal may be unstable against one.", "The values with spin–orbit coupling rest on a further run, with no atom moved. All the others leave it out. In our tests on four compounds of Pb, formation energies lay 0.12 eV per atom below measured enthalpies on average without the coupling, and 0.03 below with it.", "The hull is built from a list of measured and predicted phases of these elements, in the same method. Most of those were relaxed by a learned potential and then loosely by DFT, which in a few left the potential's cell as it was.", "Without spin–orbit coupling, which lowers free atoms of Tl, Pb, Bi and Po, the cohesive energy is too high.", "The formation energy is relative to fcc Pb, hcp Mg, trigonal Te and O₂ molecules.", "Our list of phases has no other structure of this formula, so none was compared."], "caution": "Some of these results are doubtful; see the notes after them.", "values": {"formation_energy_eV_per_atom": -1.498, "energy_above_hull_meV_per_atom": 13, "cohesive_energy_eV_per_atom": 4.15, "band_gap_eV": 0.7, "gap_is_direct": false, "least_direct_gap_eV": 0.84, "density_g_per_cm3": 7.12, "volume_Å3_per_atom": 11.79, "magnetic_order": "none", "formation_energy_with_spin_orbit_eV_per_atom": -1.459, "band_gap_with_spin_orbit_eV": 0.72, "least_direct_gap_with_spin_orbit_eV": 0.86, "dimensions_of_bonding": 3, "is_polar": false, "nearest_neighbours_Å": {"Te–O": 1.93, "Mg–O": 2.05, "Pb–O": 2.2}, "neighbours": {"Pb": "6 O at 2.20 Å [PbO₆ octahedron]", "Mg": "6 O at 2.05 Å [MgO₆ octahedron, angles 79 to 96°]", "Te": "6 O at 1.93 Å [TeO₆ octahedron, angles 85 to 93°]", "O": "1 Te at 1.93 Å, 1 Mg at 2.05 Å and 1 Pb at 2.20 Å"}, "shortest_distances_of_other_pairs_Å": {"Pb–Mg": 3.76}, "lowest_mixture_of_other_formulas": [{"formula": "Pb2TeO6", "space_group": "P-31c", "share_of_atoms": 0.5, "formation_energy_eV_per_atom": -1.129, "structure_is_by_analogy": true}, {"formula": "Mg3TeO6", "space_group": "R-3", "share_of_atoms": 0.278, "formation_energy_eV_per_atom": -2.336, "structure_is_from": "the Materials Project"}, {"formula": "MgTeO4", "space_group": "P2/c", "share_of_atoms": 0.167, "formation_energy_eV_per_atom": -1.775, "structure_is_from": "the Materials Project"}, {"formula": "O2", "space_group": "C2/m", "share_of_atoms": 0.056, "formation_energy_eV_per_atom": -0.028, "structure_is_from": "the Materials Project"}], "energy_above_that_mixture_meV_per_atom": 13}, "structure": {"cell": {"a": 5.185, "c": 9.111}, "sites": [["Pb", "2b", 0, 0, 0], ["Mg", "2c", "1/3", "2/3", 0.25], ["Te", "2d", "2/3", "1/3", 0.25], ["O", "12i", 0.0178, 0.3624, 0.6335]], "relaxed_in": "r²SCAN", "before_relaxation": {"source": "a calculated one from the Alexandria database", "space_group": "P-31c", "cell": {"a": 5.271, "c": 9.24}, "sites": [["Pb", "2b", 0, 0, 0], ["Mg", "2c", "1/3", "2/3", 0.25], ["Te", "2d", "2/3", "1/3", 0.25], ["O", "12i", 0.017, 0.3639, 0.6336]]}}, "notes_on_the_results": {"notes": ["With a gap as narrow as this crystal's, r²SCAN can put the wrong valley lowest, as it does in Ge.", "Through its 6 O, Pb shares corners with 6 Mg and 6 Te. Through its 6 O, Mg shares edges with 3 Te, and corners with 6 Pb. Through its 6 O, Te shares edges with 3 Mg, and corners with 6 Pb.", "No moments survive from a start with parallel spins.", "The band gap is indirect, from M to Γ. The least direct gap lies at Γ.", "Spin–orbit coupling changes the gap by at most a third, and on average narrows the direct gaps by under a third of the least one, so the bands are taken not to be inverted by it.", "At its size, the gap in r²SCAN is typically 20 to 40% too narrow, by our tests, and can be under half the real one."]}, "run_times": {"relaxation_and_ground_state": ["The learned potential PET-MAD, first guess at the structure, which DFT may not use (18 atoms): 8 s on 4 vCPUs (AMD EPYC).", "r²SCAN single point, 3 runs (18 atoms): from 9 s (75 k-points) to 15 s (196 k-points) on 4 vCPUs (Intel Xeon), summing to 37 s.", "r²SCAN relaxation (18 atoms, 144 k-points, 6 steps): 13 s on 16 vCPUs (Intel Xeon).", "r²SCAN single point with band energies (18 atoms, 144 k-points, bands at 73 k-points): 7 s on 16 vCPUs (Intel Xeon).", "r²SCAN single point with band energies (18 atoms, 144 k-points, bands at 9 k-points): 15 s on 4 vCPUs (Intel Xeon).", "r²SCAN+SOC single point with band energies, 2 runs (18 atoms, 75 k-points): 11 s (with a search for the band edges over many further k-points) and 22 s (bands at 9 k-points) on 16 vCPUs (Intel Xeon).", "Together these used 18 vCPU-minutes."]}}